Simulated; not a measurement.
{"formula": "SnS", "space_group": "Cmc2_1", "property": "second-order optical susceptibility", "method": {"name": "r²SCAN perturbation theory to third order, for the electrons at low frequency with the ions held, on the structure from r²SCAN+rVV10", "program": "The DFT code, with our own scripts for the figures over directions", "known_error": "In our tests on CdTe, ZnGeP₂, GaAs and ZnO, whose gaps in r²SCAN are under 1.5 eV, the largest entries were 1.2, 1.2, 1.35 and 3.2 times those measured with infrared light (ZnO's by Zu et al., arXiv:2304.14532), and a smaller entry was far rougher."}, "notes": ["The response has local fields but no excitons, and keeps r²SCAN's own gap, which is about 1.2 eV on its k-mesh, though a mesh can miss the band edges.", "d is half of χ⁽²⁾, in Voigt's notation with x, y and z along a, b and c. Symmetry, and Kleinman's at low frequency, gives the entries that aren't listed, and all change sign in the inverted crystal.", "A powder's d is Kurtz and Perry's root mean square over orientations, which ignores phase matching. The largest d is a size, without its sign.", "A direction in square brackets is a lattice vector's.", "Where a cation has a lone pair, as Pb, Bi and Sn can, r²SCAN can greatly overstate the polar distortion, as it did in PbTiO₃ and Sn₂P₂S₆.", "The values leave out spin–orbit coupling.", "The remaining notes are on the crystal's structure and ground state.", "A real form can lie above another if it is made at high pressure or temperature. DFT can also misrank two forms, as r²SCAN puts rutile above anatase, and hcp Co above bcc."], "caution": "The crystal's structure or ground state is in some doubt; see the notes after the results.", "structure": {"cell": {"a": 3.977, "b": 11.472, "c": 4.328}, "sites": [["Sn", "4a", 0, 0.1212, 0], ["S", "4a", 0, 0.3451, 0.103]], "relaxed_in": "r²SCAN+rVV10", "starting_structure": "a calculated one from the Alexandria database"}, "values": {"powder_d_pm_per_V": 70.2, "largest_d_with_pump_and_harmonic_polarised_alike_pm_per_V": 110, "light_polarised_for_that_d": "along [101]", "d_pm_per_V": {"d33": 92.3, "d31": 72.6, "d32": -62.1}, "refractive_indices_for_light_polarised": {"along a": 3.406, "along b": 3.403, "along c": 3.565}, "miller_ratio_pm_per_V": 0.053}, "measured": ["Measured on SnS (orthorhombic): refractive index 3.6 (single crystal, infrared, extrapolated to zero wavelength, excluding lattice and free-carrier parts, infrared reflection)."], "ground_state": {"method": "r²SCAN+rVV10", "program": "dft", "energy_above_hull_meV_per_atom": 7, "magnetic_order": "none"}, "notes_on_the_results": {"notes": ["Miller's ratio is the powder's d over the cube of the mean linear susceptibility. The run bounds its own numerical error at 0.83 pm/V in an entry of d.", "The remaining notes are on the crystal's structure and ground state.", "The crystal lies 7 meV per atom above another structure of this formula, a measured one (COD 8104281) in space group Pnma.", "At its size, the gap in r²SCAN+rVV10 is typically 20 to 40% too narrow, by our tests, and can be under half the real one."]}, "run_times": {"this_property": ["r²SCAN DFPT Raman tensors and χ⁽²⁾ with their ground state (4 atoms, 6×6×6 k-mesh, 2,352-point k-mesh for the density and further k-points of its own for the field's response): 4.0 min on 16 vCPUs (Intel Xeon)."]}}